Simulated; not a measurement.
{"formula": "Mg4Sn2Bi", "space_group": "P2_1/m", "property": "relaxed structure and formation energy", "method": {"name": "r²SCAN", "program": "dft", "known_error": "On alloys and other crystals with few anions or none in our tests, it missed measured formation enthalpies by 0.05 eV per atom and volumes by 1.5% on average. Its competing phases and elements may have used any of our builds. Put on one zero, their energies agreed within 0.13 meV per atom in nine of ten, but about one magnetic run in fifty ended in another state."}, "notes": ["DFT took every step of the relaxation. No distortion of lower symmetry was looked for, except any that an order of spins or orbitals brings, so the crystal may be unstable against one.", "The values with spin–orbit coupling rest on a further run, with no atom moved. All the others leave it out.", "The hull is built from a list of measured and predicted phases of these elements, in the same method. Most of those were relaxed by a learned potential and then loosely by DFT, which in a few left the potential's cell as it was.", "Without spin–orbit coupling, which lowers free atoms of Tl, Pb, Bi and Po, the cohesive energy is too high.", "The states at the Fermi level are averaged over about 0.1 eV.", "A label such as Mg1 counts that element's sites, in the structure's order.", "The formation energy is relative to hcp Mg, grey Sn and rhombohedral Bi.", "Our list of phases has no other structure of this formula, so none was compared.", "r²SCAN puts grey tin, the reference for Sn, about 0.1 eV per atom too far below white tin, the metal (against the real difference in Mehl et al., arXiv:2010.07168). So a metal's formation energy can be about 0.1 eV too high for each Sn atom, as our fit to measured intermetallics also finds, with a wide scatter. That changes its energy above the hull only where elemental Sn is a competing phase."], "caution": "Some of these results are doubtful; see the notes after them.", "values": {"formation_energy_eV_per_atom": -0.092, "energy_above_hull_meV_per_atom": 163, "cohesive_energy_eV_per_atom": 2.33, "band_gap_eV": 0.0, "states_at_fermi_level_per_eV_per_atom": 0.41, "unenhanced_sommerfeld_coefficient_mJ_per_K2_per_mol_of_atoms": 0.97, "density_g_per_cm3": 5.2, "volume_Å3_per_atom": 24.78, "magnetic_order": "none", "formation_energy_with_spin_orbit_eV_per_atom": -0.09, "band_gap_with_spin_orbit_eV": 0.0, "states_at_fermi_level_with_spin_orbit_per_eV_per_atom": 0.4, "dimensions_of_bonding": 3, "is_polar": false, "nearest_neighbours_Å": {"Mg–Sn": 2.88, "Mg–Bi": 3.04}, "neighbours": {"Mg1": "3 Sn (1 at 3.01, 1 at 3.40 and 1 at 3.42 Å), 3 Bi (1 at 3.14 and 2 at 3.15 Å) and 5 Mg (2 at 3.31, 2 at 3.58 and 1 at 3.61 Å)", "Mg2": "4 Sn (1 at 2.88, 1 at 3.13 and 2 at 3.18 Å), 1 Bi at 3.04 Å and 5 Mg (2 at 3.18, 2 at 3.33 and 1 at 3.61 Å)", "Mg3": "4 Sn (1 at 2.96, 1 at 2.99 and 2 at 3.03 Å), 6 Mg at 3.13 to 3.58 Å and 2 Bi at 3.51 and 3.55 Å", "Sn1": "9 Mg at 2.88 to 3.18 Å", "Sn2": "6 Mg (4 at 3.03, 1 at 3.40 and 1 at 3.42 Å), 2 Sn at 3.13 Å and 2 Bi at 3.16 and 3.37 Å", "Bi": "8 Mg at 3.04 to 3.55 Å and 2 Sn at 3.16 and 3.37 Å"}, "lowest_mixture_of_other_formulas": [{"formula": "Mg2Sn", "space_group": "Fm-3m", "share_of_atoms": 0.536, "formation_energy_eV_per_atom": -0.26, "structure_is_from": "the Materials Project"}, {"formula": "Mg3Bi2", "space_group": "Ia-3", "share_of_atoms": 0.357, "formation_energy_eV_per_atom": -0.324, "structure_is_from": "the Materials Project"}, {"formula": "Sn", "share_of_atoms": 0.107}], "energy_above_that_mixture_meV_per_atom": 163}, "structure": {"cell": {"a": 5.887, "b": 6.264, "c": 9.434, "beta": 94.22}, "sites": [["Mg", "2e", 0.021, 0.25, 0.1832], ["Mg", "2e", 0.812, 0.25, 0.5335], ["Mg", "4f", 0.4409, 0.0002, 0.7251], ["Sn", "2e", 0.283, 0.25, 0.4698], ["Sn", "2e", 0.4974, 0.25, 0.0004], ["Bi", "2e", 0.9596, 0.25, 0.8494]], "relaxed_in": "r²SCAN", "before_relaxation": {"source": "a calculated one from the Alexandria database", "space_group": "P2_1/m", "cell": {"a": 5.849, "b": 6.331, "c": 9.583, "beta": 93.99}, "sites": [["Mg", "2e", 0.0256, 0.25, 0.1835], ["Mg", "2e", 0.8078, 0.25, 0.5335], ["Mg", "4f", 0.4363, 0.0005, 0.7264], ["Sn", "2e", 0.2837, 0.25, 0.4705], ["Sn", "2e", 0.4925, 0.25, 0.0034], ["Bi", "2e", 0.9608, 0.25, 0.8496]]}}, "notes_on_the_results": {"notes": ["Started from a learned potential's guess instead, DFT relaxes the crystal into another form, which isn't clearly lower.", "No lower state came from starting with parallel or opposed spins."]}, "run_times": {"relaxation_and_ground_state": ["The learned potential PET-MAD, first guess at the structure, which DFT may not use (14 atoms): 14 s on 4 vCPUs (AMD EPYC).", "r²SCAN single point, 5 runs (14 atoms): from 19 s (24 k-points, spin-polarised) to 24 s (90 k-points, light settings) on 4 vCPUs (Intel Xeon), summing to 1.8 min.", "r²SCAN single point, 10 runs: from 18 s (14 atoms, 280 k-points) to 37 s (28 atoms, 45 k-points, spin-polarised, light settings) on 16 vCPUs (Intel Xeon), summing to 3.9 min.", "r²SCAN relaxation, 3 runs (14 atoms): from 13 s (48 k-points, 5 steps) to 36 s (120 k-points, 7 steps) on 16 vCPUs (Intel Xeon), summing to 70 s.", "r²SCAN single point with band energies (14 atoms, 140 k-points, bands at 200 k-points): 22 s on 16 vCPUs (Intel Xeon).", "r²SCAN single point with density of states (14 atoms, 60 k-points, 480-point k-mesh for the density of states): 19 s on 16 vCPUs (Intel Xeon).", "r²SCAN+SOC single point with density of states (14 atoms, 60 k-points, 480-point k-mesh for the density of states): 66 s on 16 vCPUs (Intel Xeon).", "Together these used 2.0 vCPU-hours."]}}